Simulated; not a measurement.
{"material": "amorphous Zr₆₈Hf₁₆Y₁₆ oxide", "nominal_atomic_percent": {"Hf": 5.48, "O": 65.75, "Y": 5.48, "Zr": 23.29}, "how_its_cells_were_made": "The learned potential PET-MAD-S 1.6 cooled 6 melts of about 99 atoms (starting temperature 3700 to 4200 K) at 82 to 250 K/ps, with its pressure corrected to DFT's, to 45% of their starting temperature, and then to 300 K in a few ps. VASP, in r²SCAN+rVV10 without spin, then relaxed each glass's atoms and volume at 0 K. Springs kept the hot anions from pairing. So fast a quench leaves more disorder than a real glass has, and the composition may really crystallise or unmix.", "cell": "Number 3 of 6. One cell's values scatter about the glass's.", "atoms_in_the_cell": {"Hf": 5, "O": 65, "Y": 6, "Zr": 23}, "structure": {"method": "A learned potential's quench, last relaxed in r²SCAN+rVV10 by our DFT code.", "cubic_cell_side_angstrom": 10.812, "positions_angstrom": {"Hf": [[7.84, 0.18, 5.43], [9.04, 4.98, 7.68], [0.3, 3.6, 9.47], [7.78, 6.89, 10.47], [1.94, 8.72, 0.48]], "O": [[6.64, 10.03, 3.89], [10.06, 2.91, 0.46], [5.94, 5.37, 4.87], [4.25, 5.57, 8.46], [3.35, 3.84, 6.19], [5.05, 1.49, 5.62], [2.05, 4.06, 8.49], [3.81, 9.8, 7.92], [6.11, 10.18, 9.09], [9.24, 9.76, 4.48], [9.95, 10.39, 2.13], [6.64, 5.41, 1.18], [6.77, 7.54, 3.21], [9.06, 3.34, 8.78], [8.78, 8.21, 9.35], [0.42, 1.55, 8.78], [7.53, 5.85, 8.64], [1.29, 3.45, 4.59], [1.3, 4.48, 0.22], [1.48, 8.59, 4.98], [9.8, 1.45, 5.47], [8.87, 7.92, 1.2], [10.62, 3.51, 6.83], [8.37, 4.57, 5.82], [3.28, 10.34, 10.39], [5.31, 2.9, 3.25], [4.01, 5.41, 1.59], [1.95, 10.24, 1.84], [4.09, 0.29, 3.0], [10.38, 2.24, 2.97], [4.37, 7.24, 6.13], [9.47, 7.24, 3.64], [10.67, 5.5, 8.68], [8.77, 0.75, 9.52], [1.17, 9.61, 7.46], [9.2, 5.59, 0.33], [3.86, 9.62, 5.34], [7.12, 2.8, 0.97], [7.5, 1.66, 6.8], [3.2, 1.48, 7.79], [2.9, 2.74, 2.28], [6.18, 7.97, 0.27], [8.89, 10.27, 7.15], [8.31, 4.31, 3.41], [1.45, 1.7, 0.41], [4.25, 8.15, 3.23], [4.16, 3.72, 10.34], [5.07, 1.49, 0.92], [10.63, 4.85, 2.49], [7.13, 7.39, 5.96], [5.51, 1.92, 8.75], [2.69, 7.86, 9.01], [0.67, 9.78, 10.07], [9.51, 7.42, 6.96], [5.96, 7.75, 8.35], [7.29, 10.68, 1.46], [5.87, 4.01, 7.23], [0.77, 7.13, 10.77], [1.45, 6.77, 6.81], [7.57, 1.61, 4.01], [6.39, 9.82, 6.41], [1.74, 0.47, 4.32], [3.72, 7.74, 0.46], [10.78, 5.5, 5.19], [1.31, 7.89, 2.33]], "Y": [[2.93, 5.7, 10.22], [6.47, 3.2, 5.26], [0.2, 7.82, 8.72], [10.29, 0.6, 0.2], [3.23, 2.22, 4.51], [6.78, 1.05, 10.29]], "Zr": [[2.0, 0.11, 8.69], [10.63, 0.45, 3.89], [7.77, 8.62, 7.63], [5.15, 3.72, 1.3], [1.55, 4.64, 6.49], [5.53, 8.49, 4.9], [5.68, 6.0, 7.15], [5.13, 0.5, 7.39], [5.2, 7.0, 1.8], [2.77, 8.4, 6.75], [4.16, 3.41, 8.24], [10.08, 3.57, 4.66], [8.59, 4.02, 1.42], [10.53, 6.74, 1.72], [6.07, 0.95, 2.77], [2.7, 9.46, 3.61], [4.7, 8.75, 9.57], [1.02, 3.31, 1.81], [10.67, 7.46, 5.31], [9.36, 1.5, 7.72], [7.69, 6.05, 4.34], [8.28, 9.26, 2.59], [3.16, 0.95, 1.19]]}}, "density": {"method": "The volume that VASP's r²SCAN+rVV10 gave after the learned potential's quench.", "known_error": "It was 4% from the measured density (root mean square) in 45 oxide glasses and dense films.", "g_per_cm3": 6.0}, "thermal_conductivity": {"method": "Calculated by the harmonic theory of Allen and Feldman, in r²SCAN+rVV10 without spin, by our plane-wave PAW DFT code. That relaxed the cell's atoms again at its volume, to 0.003 eV/Å, and found its force constants by perturbation theory, at 500 eV and Γ. They were interpolated to 4×4×4 wavevectors, with the long-ranged forces of the Born charges. A mode's diffusivity sums its couplings to the others by the heat flux, and we gave that sum's delta function a Gaussian's standard deviation of 1.1 meV, which is four spacings of the lower half of the modes. The modes have Bose–Einstein statistics, and the structure is frozen at every temperature. Anharmonicity, the long free paths of sound waves, any electrons' heat and a film's interfaces are left out.", "known_error": "It usually reads low, and it failed its check on films. For about 55 bulk oxide glasses at room temperature, it gave a median 0.8 of the measured value, and 0.65 to 1.1 for eight in ten. About a quarter of those were measured as diffusivities, which we multiplied by our own heat capacities. For 19 oxide and nitride films the median was 0.8 too, but that range was 0.5 to 1.6, and it predicted the changes between one laboratory's films no better than assuming none. In–Zn and In–Ga–Zn oxides read 0.45 to 0.75, and no oxide of Hf or Zr could be checked. Other temperatures are nearly unchecked, and the cold values can be much lower still, as Si₃N₄'s was at 100 K.", "at_300_k_w_per_m_k": 0.991, "along_x_y_and_z_at_300_k_w_per_m_k": [1.01, 0.968, 0.99], "by_temperature_w_per_m_k": {"100 K": 0.481, "150 K": 0.683, "200 K": 0.825, "250 K": 0.923, "300 K": 0.991, "400 K": 1.07, "500 K": 1.12, "600 K": 1.14}}, "dielectric_response": {"method": "Perturbation theory in r²SCAN+rVV10 by our DFT code, on a shifted 2×2×2 mesh, with the ions' part from the harmonic modes at Γ. One soft mode can dominate that part in a cell.", "known_error": "These weren't themselves checked against measurements. In 356 oxide cells both constants were a median 2% above those of a method in VASP, whose static constant erred by about 25% against measured oxides. That one was 1.6 to 1.8 times too high for five of nine films with much La or Zr, and only 0.4 to 0.6 of the four highest measured constants, those of Nb₂O₅, SrTa₂O₆, LaLuO₃ and a bismuth borate.", "electronic_dielectric_constant": 4.46, "static_dielectric_constant": 20.5, "mean_born_charges_e": {"Hf": 4.76, "O": -2.52, "Y": 4.01, "Zr": 5.03}}, "notes_on_the_results": {"remarks": ["1 of the 6 melts showed Bragg peaks at first, and ended amorphous only when cooled again, faster."]}, "run_times": ["r²SCAN+rVV10 relaxation, perturbation theory with a field and Allen–Feldman sums in our DFT code (99 atoms): 740 s on 16 vCPUs (AMD EPYC)."]}